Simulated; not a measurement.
{"formula": "C26H14F4I2N6", "space_group": "P-1", "property": "Bader charges", "method": {"name": "r²SCAN+rVV10, with Bader's analysis of the density", "program": "our DFT code", "known_error": "In our tests on over 100 crystals, our DFT code's and VASP's mean charges of an element differed by 0.01 e in the median, and by about 0.3 e at most, in perchlorates, where our DFT code's match a calculation with all the electrons."}, "notes": ["Sites are numbered by element in the order of the structure's list, and are given only where an element's atoms differ by 0.05 e or more.", "A Bader charge is not an oxidation state: in a salt it's usually smaller, and in an alloy it also counts how the atoms share the space.", "Our own script averages the atoms' charges, and gives any maximum of the density on a bond between two like atoms of a non-metal or metalloid to those atoms.", "The values leave out spin–orbit coupling.", "The remaining notes are on the crystal's structure and ground state.", "In a crystal of molecules, the gap in r²SCAN+rVV10 was typically 35 to 45% narrower than by G₀W₀ in our tests."], "structure": {"cell": {"a": 6.591, "b": 9.561, "c": 10.487, "alpha": 64.39, "beta": 81, "gamma": 87.27}, "sites": [["C", "2i", 0.0349, 0.215, 0.4981], ["C", "2i", 0.0507, 0.5326, 0.1654], ["C", "2i", 0.0621, 0.1011, 0.0481], ["C", "2i", 0.0981, 0.3511, 0.6383], ["C", "2i", 0.1121, 0.6722, 0.3015], ["C", "2i", 0.1391, 0.9556, 0.9075], ["C", "2i", 0.157, 0.4876, 0.7741], ["C", "2i", 0.1758, 0.8055, 0.4434], ["C", "2i", 0.1643, 0.1778, 0.4002], ["C", "2i", 0.1831, 0.6114, 0.2025], ["C", "2i", 0.1983, 0.0581, 0.9572], ["C", "2i", 0.2324, 0.431, 0.6754], ["C", "2i", 0.2459, 0.7516, 0.3447], ["H", "2i", 0.1079, 0.4849, 0.0901], ["H", "2i", 0.1287, 0.1194, 0.3385], ["H", "2i", 0.2601, 0.5514, 0.802], ["H", "2i", 0.2776, 0.8609, 0.4801], ["H", "2i", 0.3443, 0.6275, 0.1564], ["H", "2i", 0.391, 0.4516, 0.6247], ["H", "2i", 0.4065, 0.7658, 0.299], ["N", "2i", 0.1631, 0.2912, 0.5398], ["N", "2i", 0.3549, 0.2303, 0.389], ["N", "2i", 0.3577, 0.3002, 0.4725], ["I", "2i", 0.3454, 0.8799, 0.7782], ["F", "2i", 0.1294, 0.2007, 0.0916], ["F", "2i", 0.3889, 0.1191, 0.9178]], "relaxed_in": "r²SCAN+rVV10", "starting_structure": "a measured one from the Crystallography Open Database"}, "values": {"mean_charges_e": {"C": 0.17, "H": 0.09, "N": -0.58, "I": 0.29, "F": -0.69}, "charges_of_unlike_sites_e": {"C1": 0.35, "C2": -0.02, "C3": 0.61, "C4": 0.36, "C5": 0.01, "C6": -0.16, "C7": -0.02, "C8": 0.01, "C9": 0.5, "C10": -0.02, "C11": 0.61, "C12": 0.0, "C13": -0.01, "H1": 0.06, "H2": 0.12, "H3": 0.07, "H4": 0.1, "H5": 0.07, "H6": 0.1, "H7": 0.09, "N1": -0.93, "N2": -0.7, "N3": -0.1}, "mean_basin_volumes_Å3": {"C": 10.0, "H": 6.4, "N": 12.5, "I": 43.2, "F": 15.2}}, "ground_state": {"method": "r²SCAN+rVV10", "program": "our DFT code", "energy_above_hull_meV_per_atom": 367, "magnetic_order": "none"}, "notes_on_the_results": {"notes": ["The basins leave out 3% of the cell, where the density is under 0.001 electrons per bohr³."]}, "run_times": {"this_property": ["Our DFT code, r²SCAN+rVV10 single point with Bader charges (52 atoms, 80 k-points): 48 s on 16 vCPUs (Intel Xeon)."]}}